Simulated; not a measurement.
{"formula": "LiBa4Ta3O12", "space_group": "P6_3mc", "property": "permittivity and refractive index", "units": {}, "notes": ["The starting structure is a measured one from the Crystallography Open Database, with 40 atoms in the primitive cell.", "A method without structure_from relaxed the crystal itself. Its time sums all of its runs on this crystal, with any search of magnetic orders. A method with structure_from starts from that ground state, whose runs its time leaves out, and so does one with relaxed_again_from, which then relaxes the crystal by its own method. Runs on elements and free atoms, which many crystals share, are mostly left out too. Machines differ, so like runs' times can differ severalfold. K-points are counted before symmetry."], "notes_on_several_methods": [{"methods": ["B3LYP", "HSE06", "HSE06+D3", "HSEsol", "PBE0", "r²SCAN0", "r²SCANh"], "note": "The force constants come from a coarser k-mesh than usual, and are corrected by the change that r²SCAN shows between the two."}, {"methods": ["B3LYP", "HSE06", "HSE06+D3", "HSEsol", "PBE0", "r²SCAN0", "r²SCANh"], "note": "Those differ slightly, which adds to the error of any difference between the runs, and can by itself fail a check."}], "caution": "Some of these results are doubtful; see the notes after them.", "calculated": {"the local density approximation": [{"method": "LDA", "program": "dft", "structure_from": "LDA", "calculation": "the dielectric response", "qualified_as": {"refractive index": "of the electrons alone, at long wavelengths", "birefringence": "of the electrons alone, at long wavelengths; in size"}, "caution": "Some of these results are doubtful; see the notes after them.", "values": {"static permittivity": 35.7, "electronic permittivity": 4.81, "refractive index": 2.19, "birefringence": 0.0631}, "details": {"static permittivity": "a mean over directions, with 41 along a and 25.2 along c of the calculated P6_3mc cell", "electronic permittivity": "a mean over directions, with 4.9 along a and 4.63 along c of the calculated P6_3mc cell", "refractive index": "a mean over directions, with 2.21 along a and 2.15 along c of the calculated P6_3mc cell"}, "vCPU_hours": 0.86, "longest_run": "LDA DFPT Γ-point phonons, permittivity and Born charges with their ground state (40 atoms, 32 k-points, 32-point k-mesh for the density and further k-points of its own for the field's response): 3.2 min on 16 vCPUs (AMD EPYC)"}], "GGAs": [{"method": "BLYP", "program": "dft", "structure_from": "BLYP", "calculation": "the dielectric response", "qualified_as": {"refractive index": "of the electrons alone, at long wavelengths", "birefringence": "of the electrons alone, at long wavelengths; in size"}, "values": {"static permittivity": 63.6, "electronic permittivity": 4.5, "refractive index": 2.12, "birefringence": 0.0744}, "details": {"static permittivity": "a mean over directions, with 78.6 along a and 33.7 along c of the calculated P6_3mc cell", "electronic permittivity": "a mean over directions, with 4.61 along a and 4.29 along c of the calculated P6_3mc cell", "refractive index": "a mean over directions, with 2.15 along a and 2.07 along c of the calculated P6_3mc cell"}, "vCPU_hours": 1.9, "longest_run": "BLYP DFPT Γ-point phonons, permittivity and Born charges with their ground state (40 atoms, 32 k-points, 32-point k-mesh for the density and further k-points of its own for the field's response): 3.8 min on 16 vCPUs (Intel Xeon)"}, {"method": "PBE", "program": "dft", "structure_from": "PBE", "calculation": "the dielectric response", "qualified_as": {"refractive index": "of the electrons alone, at long wavelengths", "birefringence": "of the electrons alone, at long wavelengths; in size"}, "values": {"static permittivity": 49.2, "electronic permittivity": 4.64, "refractive index": 2.15, "birefringence": 0.0702}, "details": {"static permittivity": "a mean over directions, with 58.3 along a and 31.1 along c of the calculated P6_3mc cell", "electronic permittivity": "a mean over directions, with 4.74 along a and 4.44 along c of the calculated P6_3mc cell", "refractive index": "a mean over directions, with 2.18 along a and 2.11 along c of the calculated P6_3mc cell"}, "vCPU_hours": 8.5, "longest_run": "PBE DFPT Γ-point phonons, permittivity and Born charges with their ground state (40 atoms, 32 k-points, 72-point k-mesh for the field's response in a reduced basis): 32 min on 16 vCPUs (AMD EPYC)"}, {"method": "PBEsol", "program": "dft", "structure_from": "PBEsol", "calculation": "the dielectric response", "qualified_as": {"refractive index": "of the electrons alone, at long wavelengths", "birefringence": "of the electrons alone, at long wavelengths; in size"}, "caution": "Some of these results are doubtful; see the notes after them.", "values": {"static permittivity": 40.0, "electronic permittivity": 4.78, "refractive index": 2.19, "birefringence": 0.0667}, "details": {"static permittivity": "a mean over directions, with 46.2 along a and 27.7 along c of the calculated P6_3mc cell", "electronic permittivity": "a mean over directions, with 4.87 along a and 4.58 along c of the calculated P6_3mc cell", "refractive index": "a mean over directions, with 2.21 along a and 2.14 along c of the calculated P6_3mc cell"}, "vCPU_hours": 0.57, "longest_run": "PBEsol DFPT Γ-point phonons, permittivity and Born charges with their ground state (40 atoms, 32 k-points, 32-point k-mesh for the density and further k-points of its own for the field's response): 2.1 min on 16 vCPUs (AMD EPYC)"}, {"method": "revPBE", "program": "dft", "structure_from": "revPBE", "calculation": "the dielectric response", "qualified_as": {"refractive index": "of the electrons alone, at long wavelengths", "birefringence": "of the electrons alone, at long wavelengths; in size"}, "caution": "Some of these results are doubtful; see the notes after them.", "values": {"static permittivity": 62.5, "electronic permittivity": 4.58, "refractive index": 2.14, "birefringence": 0.0756}, "details": {"static permittivity": "a mean over directions, with 76 along a and 35.5 along c of the calculated P6_3mc cell", "electronic permittivity": "a mean over directions, with 4.68 along a and 4.36 along c of the calculated P6_3mc cell", "refractive index": "a mean over directions, with 2.16 along a and 2.09 along c of the calculated P6_3mc cell"}, "vCPU_hours": 0.74, "longest_run": "revPBE DFPT Γ-point phonons, permittivity and Born charges with their ground state (40 atoms, 32 k-points, 32-point k-mesh for the density and further k-points of its own for the field's response): 2.8 min on 16 vCPUs (AMD EPYC)"}, {"method": "RPBE", "program": "dft", "structure_from": "RPBE", "calculation": "the dielectric response", "qualified_as": {"refractive index": "of the electrons alone, at long wavelengths", "birefringence": "of the electrons alone, at long wavelengths; in size"}, "caution": "Some of these results are doubtful; see the notes after them.", "values": {"static permittivity": 69.9, "electronic permittivity": 4.55, "refractive index": 2.13, "birefringence": 0.0771}, "details": {"static permittivity": "a mean over directions, with 86.2 along a and 37.3 along c of the calculated P6_3mc cell", "electronic permittivity": "a mean over directions, with 4.66 along a and 4.34 along c of the calculated P6_3mc cell", "refractive index": "a mean over directions, with 2.16 along a and 2.08 along c of the calculated P6_3mc cell"}, "vCPU_hours": 0.52, "longest_run": "RPBE DFPT Γ-point phonons, permittivity and Born charges with their ground state (40 atoms, 32 k-points, 32-point k-mesh for the density and further k-points of its own for the field's response): 1.9 min on 16 vCPUs (AMD EPYC)"}], "GGAs with dispersion forces": [{"method": "PBE+D3", "program": "dft", "structure_from": "PBE+D3", "calculation": "the dielectric response", "qualified_as": {"refractive index": "of the electrons alone, at long wavelengths", "birefringence": "of the electrons alone, at long wavelengths; in size"}, "values": {"static permittivity": 40.4, "electronic permittivity": 4.68, "refractive index": 2.16, "birefringence": 0.0666}, "details": {"static permittivity": "a mean over directions, with 46.9 along a and 27.4 along c of the calculated P6_3mc cell", "electronic permittivity": "a mean over directions, with 4.78 along a and 4.49 along c of the calculated P6_3mc cell", "refractive index": "a mean over directions, with 2.19 along a and 2.12 along c of the calculated P6_3mc cell"}, "vCPU_hours": 8.8, "longest_run": "PBE+D3 DFPT Γ-point phonons, permittivity and Born charges with their ground state (40 atoms, 32 k-points, 72-point k-mesh for the field's response in a reduced basis): 33 min on 16 vCPUs (AMD EPYC)"}, {"method": "revPBE+D3", "program": "dft", "structure_from": "revPBE+D3", "calculation": "the dielectric response", "qualified_as": {"refractive index": "of the electrons alone, at long wavelengths", "birefringence": "of the electrons alone, at long wavelengths; in size"}, "caution": "Some of these results are doubtful; see the notes after them.", "values": {"static permittivity": 40.3, "electronic permittivity": 4.65, "refractive index": 2.16, "birefringence": 0.0678}, "details": {"static permittivity": "a mean over directions, with 46.8 along a and 27.4 along c of the calculated P6_3mc cell", "electronic permittivity": "a mean over directions, with 4.75 along a and 4.46 along c of the calculated P6_3mc cell", "refractive index": "a mean over directions, with 2.18 along a and 2.11 along c of the calculated P6_3mc cell"}, "vCPU_hours": 1.3, "longest_run": "revPBE+D3 DFPT Γ-point phonons, permittivity and Born charges with their ground state (40 atoms, 32 k-points, 32-point k-mesh for the density and further k-points of its own for the field's response): 4.7 min on 16 vCPUs (Intel Xeon)"}], "meta-GGAs": [{"method": "r²SCAN", "program": "dft", "structure_from": "r²SCAN", "calculation": "the dielectric response", "qualified_as": {"refractive index": "of the electrons alone, at long wavelengths", "birefringence": "of the electrons alone, at long wavelengths; in size"}, "values": {"static permittivity": 36.8, "electronic permittivity": 4.33, "refractive index": 2.08, "birefringence": 0.0632}, "details": {"static permittivity": "a mean over directions, with 42.6 along a and 25.3 along c of the calculated P6_3mc cell", "electronic permittivity": "a mean over directions, with 4.42 along a and 4.15 along c of the calculated P6_3mc cell", "refractive index": "a mean over directions, with 2.1 along a and 2.04 along c of the calculated P6_3mc cell"}, "vCPU_hours": 1.9, "longest_run": "r²SCAN DFPT Γ-point phonons, permittivity and Born charges with their ground state (40 atoms, 32 k-points, further k-points of its own for the field's response): 7.2 min on 16 vCPUs (Intel Xeon)"}, {"method": "r²SCAN", "program": "dft", "structure_from": "r²SCAN+rVV10", "calculation": "the dielectric response", "qualified_as": {"refractive index": "of the electrons alone, at long wavelengths", "birefringence": "of the electrons alone, at long wavelengths; in size"}, "values": {"electronic permittivity": 4.35, "refractive index": 2.09, "birefringence": 0.0617}, "details": {"electronic permittivity": "a mean over directions, with 4.43 along a and 4.18 along c of the calculated P6_3mc cell", "refractive index": "a mean over directions, with 2.11 along a and 2.04 along c of the calculated P6_3mc cell"}, "vCPU_hours": 1.6, "longest_run": "r²SCAN+rVV10 finite-difference Γ-point phonons with their ground state (40 atoms, 32 k-points): 5.2 min on 16 vCPUs (AMD EPYC)", "time_is_shared_with": ["r²SCAN+rVV10"]}, {"method": "r²SCAN", "program": "dft", "structure_from": "r²SCAN+D4", "calculation": "the dielectric response", "qualified_as": {"refractive index": "of the electrons alone, at long wavelengths", "birefringence": "of the electrons alone, at long wavelengths; in size"}, "values": {"electronic permittivity": 4.34, "refractive index": 2.08, "birefringence": 0.0624}, "details": {"electronic permittivity": "a mean over directions, with 4.42 along a and 4.17 along c of the calculated P6_3mc cell", "refractive index": "a mean over directions, with 2.1 along a and 2.04 along c of the calculated P6_3mc cell"}, "vCPU_hours": 1.7, "longest_run": "r²SCAN+D4 finite-difference Γ-point phonons with their ground state (40 atoms, 32 k-points): 5.6 min on 16 vCPUs (AMD EPYC)", "time_is_shared_with": ["r²SCAN+D4"]}, {"method": "r²SCAN+D3", "program": "dft", "structure_from": "r²SCAN+D3", "calculation": "the dielectric response", "qualified_as": {"refractive index": "of the electrons alone, at long wavelengths", "birefringence": "of the electrons alone, at long wavelengths; in size"}, "values": {"static permittivity": 34.2, "electronic permittivity": 4.34, "refractive index": 2.08, "birefringence": 0.0618}, "details": {"static permittivity": "a mean over directions, with 39.2 along a and 24.1 along c of the calculated P6_3mc cell", "electronic permittivity": "a mean over directions, with 4.43 along a and 4.17 along c of the calculated P6_3mc cell", "refractive index": "a mean over directions, with 2.1 along a and 2.04 along c of the calculated P6_3mc cell"}, "vCPU_hours": 1.6, "longest_run": "r²SCAN+D3 DFPT Γ-point phonons, permittivity and Born charges with their ground state (40 atoms, 32 k-points, 32-point k-mesh for the density and further k-points of its own for the field's response): 6.2 min on 16 vCPUs (AMD EPYC)"}, {"method": "r²SCAN+D4", "program": "dft", "structure_from": "r²SCAN+D4", "calculation": "the dielectric response", "values": {"static permittivity": 35.6}, "details": {"static permittivity": "a mean over directions, with 41 along a and 24.7 along c of the calculated P6_3mc cell"}, "vCPU_hours": 1.7, "longest_run": "r²SCAN+D4 finite-difference Γ-point phonons with their ground state (40 atoms, 32 k-points): 5.6 min on 16 vCPUs (AMD EPYC)", "time_is_shared_with": ["r²SCAN"]}, {"method": "r²SCAN+rVV10", "program": "dft", "structure_from": "r²SCAN+rVV10", "calculation": "the dielectric response", "values": {"static permittivity": 33.1}, "details": {"static permittivity": "a mean over directions, with 37.9 along a and 23.6 along c of the calculated P6_3mc cell"}, "vCPU_hours": 1.6, "longest_run": "r²SCAN+rVV10 finite-difference Γ-point phonons with their ground state (40 atoms, 32 k-points): 5.2 min on 16 vCPUs (AMD EPYC)", "time_is_shared_with": ["r²SCAN"]}], "hybrid functionals": [{"method": "B3LYP", "program": "dft", "structure_from": "B3LYP", "calculation": "the dielectric response", "qualified_as": {"refractive index": "of the electrons alone, at long wavelengths", "birefringence": "of the electrons alone, at long wavelengths; in size"}, "caution": "Some of these results are doubtful; see the notes after them.", "values": {"static permittivity": 47.5, "electronic permittivity": 4.07, "refractive index": 2.02, "birefringence": 0.0625}, "details": {"static permittivity": "a mean over directions, with 56.8 along a and 28.8 along c of the calculated P6_3mc cell", "electronic permittivity": "a mean over directions, with 4.15 along a and 3.9 along c of the calculated P6_3mc cell", "refractive index": "a mean over directions, with 2.04 along a and 1.97 along c of the calculated P6_3mc cell"}, "vCPU_hours": 27, "longest_run": "B3LYP DFPT Γ-point phonons with their ground state (40 atoms, 9 k-points): 43 min on 32 vCPUs (Intel Xeon)"}, {"method": "HSE06", "program": "dft", "structure_from": "HSE06", "calculation": "the dielectric response", "qualified_as": {"refractive index": "of the electrons alone, at long wavelengths", "birefringence": "of the electrons alone, at long wavelengths; in size"}, "caution": "Some of these results are doubtful; see the notes after them.", "values": {"static permittivity": 39.4, "electronic permittivity": 4.11, "refractive index": 2.03, "birefringence": 0.0587}, "details": {"static permittivity": "a mean over directions, with 45.6 along a and 27 along c of the calculated P6_3mc cell", "electronic permittivity": "a mean over directions, with 4.19 along a and 3.96 along c of the calculated P6_3mc cell", "refractive index": "a mean over directions, with 2.05 along a and 1.99 along c of the calculated P6_3mc cell"}, "vCPU_hours": 13, "longest_run": "HSE06 DFPT Γ-point phonons with their ground state (40 atoms, 9 k-points): 13 min on 32 vCPUs (Intel Xeon)"}, {"method": "HSE06+D3", "program": "dft", "structure_from": "HSE06+D3", "calculation": "the dielectric response", "qualified_as": {"refractive index": "of the electrons alone, at long wavelengths", "birefringence": "of the electrons alone, at long wavelengths; in size"}, "caution": "Some of these results are doubtful; see the notes after them.", "values": {"static permittivity": 31.5, "electronic permittivity": 4.16, "refractive index": 2.04, "birefringence": 0.0548}, "details": {"static permittivity": "a mean over directions, with 35.7 along a and 23 along c of the calculated P6_3mc cell", "electronic permittivity": "a mean over directions, with 4.24 along a and 4.02 along c of the calculated P6_3mc cell", "refractive index": "a mean over directions, with 2.06 along a and 2 along c of the calculated P6_3mc cell"}, "vCPU_hours": 20, "longest_run": "HSE06+D3 DFPT Γ-point phonons with their ground state (40 atoms, 9 k-points): 23 min on 32 vCPUs (AMD EPYC)"}, {"method": "HSEsol", "program": "dft", "structure_from": "HSEsol", "calculation": "the dielectric response", "qualified_as": {"refractive index": "of the electrons alone, at long wavelengths", "birefringence": "of the electrons alone, at long wavelengths; in size"}, "caution": "Some of these results are doubtful; see the notes after them.", "values": {"static permittivity": 34.4, "electronic permittivity": 4.19, "refractive index": 2.05, "birefringence": 0.056}, "details": {"static permittivity": "a mean over directions, with 39.2 along a and 24.6 along c of the calculated P6_3mc cell", "electronic permittivity": "a mean over directions, with 4.27 along a and 4.04 along c of the calculated P6_3mc cell", "refractive index": "a mean over directions, with 2.07 along a and 2.01 along c of the calculated P6_3mc cell"}, "vCPU_hours": 36, "longest_run": "HSEsol DFPT Γ-point phonons with their ground state (40 atoms, 9 k-points): 59 min on 32 vCPUs (Intel Xeon)"}, {"method": "PBE0", "program": "dft", "structure_from": "PBE0", "calculation": "the dielectric response", "qualified_as": {"refractive index": "of the electrons alone, at long wavelengths", "birefringence": "of the electrons alone, at long wavelengths; in size"}, "caution": "Some of these results are doubtful; see the notes after them.", "values": {"static permittivity": 38.7, "electronic permittivity": 4.1, "refractive index": 2.02, "birefringence": 0.0586}, "details": {"static permittivity": "a mean over directions, with 44.7 along a and 26.5 along c of the calculated P6_3mc cell", "electronic permittivity": "a mean over directions, with 4.17 along a and 3.94 along c of the calculated P6_3mc cell", "refractive index": "a mean over directions, with 2.04 along a and 1.98 along c of the calculated P6_3mc cell"}, "vCPU_hours": 21, "longest_run": "PBE0 DFPT Γ-point phonons with their ground state (40 atoms, 9 k-points): 31 min on 32 vCPUs (AMD EPYC)"}, {"method": "r²SCAN0", "program": "dft", "structure_from": "r²SCAN0", "calculation": "the dielectric response", "qualified_as": {"refractive index": "of the electrons alone, at long wavelengths", "birefringence": "of the electrons alone, at long wavelengths; in size"}, "caution": "Some of these results are doubtful; see the notes after them.", "values": {"static permittivity": 32.8, "electronic permittivity": 3.95, "refractive index": 1.99, "birefringence": 0.056}, "details": {"static permittivity": "a mean over directions, with 37.5 along a and 23.3 along c of the calculated P6_3mc cell", "electronic permittivity": "a mean over directions, with 4.02 along a and 3.8 along c of the calculated P6_3mc cell", "refractive index": "a mean over directions, with 2 along a and 1.95 along c of the calculated P6_3mc cell"}, "vCPU_hours": 22, "longest_run": "r²SCAN0 DFPT Γ-point phonons with their ground state (40 atoms, 9 k-points): 32 min on 32 vCPUs (AMD EPYC)"}, {"method": "r²SCANh", "program": "dft", "structure_from": "r²SCANh", "calculation": "the dielectric response", "qualified_as": {"refractive index": "of the electrons alone, at long wavelengths", "birefringence": "of the electrons alone, at long wavelengths; in size"}, "caution": "Some of these results are doubtful; see the notes after them.", "values": {"static permittivity": 35.2, "electronic permittivity": 4.15, "refractive index": 2.04, "birefringence": 0.059}, "details": {"static permittivity": "a mean over directions, with 40.5 along a and 24.5 along c of the calculated P6_3mc cell", "electronic permittivity": "a mean over directions, with 4.23 along a and 3.99 along c of the calculated P6_3mc cell", "refractive index": "a mean over directions, with 2.06 along a and 2 along c of the calculated P6_3mc cell"}, "vCPU_hours": 34, "longest_run": "r²SCANh DFPT Γ-point phonons with their ground state (40 atoms, 9 k-points): 54 min on 32 vCPUs (Intel Xeon)"}]}, "notes_on_the_results": {"notes_on_several_methods": [{"methods": "all", "note": "Its relaxation moved far from the starting structure, so its bonding may differ from the real crystal's."}, {"methods": ["LDA", "PBEsol", "revPBE", "RPBE", "revPBE+D3"], "note": "The k-mesh may be coarse for the vibrations. It wasn't refined further, since a small error in their forces would change the static permittivity by under 4%."}, {"methods": ["B3LYP", "HSE06", "HSE06+D3", "HSEsol", "PBE0", "r²SCAN0", "r²SCANh"], "note": "The field's k-mesh was a little too coarse. So the response is corrected by two thirds of the change that r²SCAN shows from that mesh to a converged one, since HSE06's electronic permittivity changed by about that share in our tests."}]}}